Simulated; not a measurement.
{"formula": "Tl2AgMnCl6", "space_group": "I4/m", "property": "electric field gradients and quadrupole couplings", "method": {"name": "r²SCAN+U+rVV10 (U = 1.7 eV on Mn)", "program": "dft", "known_error": "In our tests on 74 crystals, none a known magnet or with a U, 83 quadrupole couplings lay typically 10% from the measured ones, but small ones can be far off, and in four salts with nearly degenerate d orbitals Fe's Mössbauer splittings were mostly 1.6 to 3 times too large."}, "notes": ["The gradients are for atoms at rest. Vzz is the tensor's principal value of largest size. A coupling is the size of eQVzz/h, for the isotope's tabulated quadrupole moment Q (Stone, IAEA, INDC(NDS)-0833, 2021). A site's number counts its element's sites in the structure's order.", "Spin–orbit coupling is left out, which can move the gradients at and beside Tl. In our tests it moved some heavy elements' by next to nothing, and Bi's in Bi₂Se₃ by over half.", "We haven't compared a gradient at Tl with measurement, so the known error doesn't cover it.", "The gradients are those of the magnetic state, whose order, uneven filling of the orbitals or slight distortion can give a site a gradient or an asymmetry that the structure's symmetry forbids. Where it makes a site's atoms differ, the largest is given. An NQR line leaves out the hyperfine field of that order, which would split it.", "The remaining notes are on the crystal's structure and ground state.", "r²SCAN+U+rVV10 can choose the wrong magnetic order, or give one to a crystal that really has none."], "caution": "Some of these results are doubtful; see the notes after them.", "values": {"sites": {"Tl": {"Vzz_1e21_V_per_m2": -3.22, "asymmetry": 0.01}, "Ag": {"Vzz_1e21_V_per_m2": null}, "Mn": {"Vzz_1e21_V_per_m2": null}, "Cl1": {"Vzz_1e21_V_per_m2": 13.4, "asymmetry": 0.0, "Vzz_axis": "along c (along its bonds to Ag and Mn)", "isotope": "35Cl", "quadrupole_coupling_size_MHz": 26.4, "highest_NQR_line_MHz": 13.2}, "Cl2": {"Vzz_1e21_V_per_m2": 14.1, "asymmetry": 0.02, "Vzz_axis": "at right angles to c (along its bonds to Ag and Mn)", "isotope": "35Cl", "quadrupole_coupling_size_MHz": 27.8, "highest_NQR_line_MHz": 13.9}}}, "structure": {"cell": {"a": 6.991, "c": 10.145}, "sites": [["Tl", "4d", 0, 0.5, 0.25], ["Ag", "2a", 0, 0, 0], ["Mn", "2b", 0, 0, 0.5], ["Cl", "4e", 0, 0, 0.2614], ["Cl", "8h", 0.2196, 0.2931, 0]], "relaxed_in": "r²SCAN+U+rVV10 (U = 1.7 eV on Mn)", "starting_structure": "a calculated one from the Alexandria database"}, "ground_state": {"method": "r²SCAN+U+rVV10", "program": "dft", "energy_above_hull_meV_per_atom": 11, "magnetic_order": "ferromagnetic"}, "notes_on_the_results": {"notes": ["In 10²¹ V/m², Vzz comes out as +0.14 (asymmetry 0.11) at Ag and +0.05 (asymmetry 0.46) at Mn. That isn't given as a value, since it changes much with the k-points.", "By Löwdin's projections, Cl1's p orbital along the axis of Vzz holds 1.73 electrons, and the two across it 1.89 each on average; Cl2's p orbital along the axis of Vzz holds 1.73 electrons, and the two across it 1.89 each on average. These counts move charge from anions to cations, so they compare only between sites with like neighbours, and to about 0.03 electron. In our tests an imbalance of under 0.2 electron followed the gradient poorly.", "At Tl, a coarser mesh of k-points may change the gradient by up to a quarter, or by 0.04 × 10²¹ V/m² where it is small.", "The remaining notes are on the crystal's structure and ground state.", "The crystal's relaxation began in space group P-1 with 10 atoms in the primitive cell, and ended within 0.03 Å of the higher symmetry of space group I4/m.", "The electrons with a U may settle in several states, and this is the lowest that a search found in this cell.", "The crystal comes out as a metal with its U, which suits insulators: a U favours moments, and an order of charges or orbitals that would open a gap can be missed."]}, "run_times": {"this_property": ["r²SCAN+U+rVV10 single point with electric field gradients, 2 runs (10 atoms, spin-polarised): 4.0 min (9×9×9 k-mesh) and 4.6 min (12×12×12 k-mesh) on 16 vCPUs (Intel Xeon).", "r²SCAN+U+rVV10 single point (10 atoms, 392 k-points, spin-polarised): 3.4 min on 16 vCPUs (Intel Xeon).", "Together these used 3.2 vCPU-hours."]}}